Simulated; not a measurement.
{"material": "P6₃/mmc NiAs(10-10) on Pnnm PtGe₂(110)", "family": "joints between two conductors", "design": {"substrate": "PtGe2", "film": "NiAs", "fit": 1}, "method": "One abrupt interface between two stoichiometric slabs in vacuum, at 0 K, with the film strained to the substrate. Indices are on the axes of each space group's standard setting. Each crystal was relaxed beforehand in r²SCAN+rVV10 in VASP. The learned potential PET-MAD ranked its faces and endings, and with D3 chose the arrangement, and but for magnetic metals and some other magnets set the film's thinning and inner displacements and each slab's far face, which DFT holds as they are. r²SCAN+rVV10 in our DFT code (PAW, 480 eV, dipole correction) relaxed up to 6 Å on each side of the interface, and the same atoms of each slab alone, for up to three pairs of endings. The values are those of the pair with the highest work of separation less the cost of its two cuts, which is the potential's less what the bare slabs gain in DFT.", "check_against_measurements": {"summary": "The works were compared with published values for 30 pairs. The 6 pairs of solid elements, whose values rest on estimated surface energies, were 0.27 J/m² off (root mean square), but the 24 of a metal on a carbide, nitride or boride, mostly measured as liquid drops and then raised by 28% (the median by which the solid metals' calculated surface energies exceed their liquids' measured surface tensions), were 1.3 J/m² too high on average, and their differences hardly beat predicting none (1.15 against 1.26 J/m²). The work functions of 41 faces, nearly all of elements, were 0.31 eV off, and 0.11 eV too low on average. Works between other compounds, and the distance, are unchecked. About a fifth of the library was added after this comparison: most of its magnets, ordered alloys and semimetals, every crystal of over 24 atoms, and those with Pr, Nd or a noble gas.", "properties": {"work of separation": {"bar": "missed, with an error in a change of 1.18 J/m², against a bar of 0.45 and 1.44 for predicting no change", "least_change_taken_as_resolved": "1.45 J/m²"}, "contact potential": {"bar": "missed, with an error in a change of 0.41 eV, against a bar of 0.30 and 0.82 for predicting no change", "least_change_taken_as_resolved": "0.45 eV"}}}, "warnings": ["Nothing tests how far the two crystals would react in time, or whether this interface could be grown. Other faces, endings or oxygen contents can give very different values."], "caution": "Some of these results are doubtful; see the notes after them.", "substrate": {"formula": "PtGe2", "space_group": "Pnnm", "lattice_lengths_A": [5.759, 6.216, 2.939], "face": "(110)", "cells_in_the_ending": 1, "outer_planes_before_relaxing": "Ge, Ge at 1.1 Å, Pt₂ at 1.9 Å, Ge at 2.8 Å", "on_the_relaxed_bare_face": "each element's outermost atom lies at a depth of 0.0 Å for Ge and 1.3 Å for Pt", "bare_work_function_eV": 4.42}, "film": {"formula": "NiAs", "space_group": "P6_3/mmc", "lattice_lengths_A": [3.593, 3.593, 4.999], "face": "(10-10)", "cells_in_the_ending": 1, "outer_planes_before_relaxing": "As, Ni₂ at 1.0 Å, As at 2.1 Å", "on_the_relaxed_bare_face": "each element's outermost atom lies at a depth of 0.0 Å for As and 1.0 Å for Ni", "note": "The lattice lengths are the unstrained crystal's, and the bare levels the strained film's.", "bare_work_function_eV": 5.11}, "fit": "4 cells of NiAs(10-10) on 3 of PtGe₂(110), with [2-423] along [001], in 74.7 Å² and 118 atoms; the film is strained by +3.5% and +0.5% in the plane and −1.8% along its normal", "values": {"work_of_separation_J_per_m2": 1.48, "shortest_distance_across_A": 2.3, "contact_potential_eV": 0.7}, "standard_errors": {}, "definitions": {"work_of_separation_J_per_m2": "The energy to part the interface into two relaxed slabs, with the film still strained.", "shortest_distance_across_A": "The shortest distance between an atom of the substrate and one of the film.", "contact_potential_eV": "The film's work function less the substrate's, on the bare faces that join."}, "search": ["the learned potential PET-MAD, with D3's dispersion, relaxed 32 placings, and has a work of separation of 1.69 J/m² for this one", "PtGe₂ ends, before relaxing and in one cell of its face, in Ge, Ge at 1.1 Å, Pt₂ at 1.9 Å, Ge at 2.8 Å", "NiAs ends, before relaxing and in one cell of its face, in As, Ni₂ at 1.0 Å, As at 2.1 Å"], "other_endings": [], "bonding": "shortest distance across 2.30 Å (Ni–Ge, the film's atom first); contacts within 1.17 times their covalent radii and 0.7 Å of both atoms' shortest: Ni–Ge 8.0 per nm² at 2.30–2.56 Å, As–Ge 4.0 per nm² at 2.43–2.59 Å, As–Pt 4.0 per nm² at 2.50–2.70 Å", "structure": {"cell_A": [[-8.816, 0.0, 0.0], [-2.939, -8.474, 0.0], [0.0, 0.0, 38.4]], "symbols": "Ge Ge Pt Pt Ge Ge Ge Ge Pt Pt Ge Ge Ge Ge Pt Pt Ge Ge Ge Ge Pt Pt Ge Ge Ge Ge Pt Pt Ge Ge Ge Ge Pt Pt Ge Ge Ge Ge Pt Pt Ge Ge Ge Ge Pt Pt Ge Ge Ge Ge Pt Pt Ge Ge As Ni Ni As As Ni Ni As As Ni Ni As As Ni Ni As As Ni Ni As As Ni Ni As As Ni Ni As As Ni Ni As As Ni Ni As As Ni Ni As As Ni Ni As As Ni Ni As As Ni Ni As As Ni Ni As As Ni Ni As As Ni Ni As", "substrate_atoms": 54, "positions_from_the_learned_potential_A": [[-8.81, -3.14, 7.39], [-7.35, -7.28, 8.13], [-8.82, -0.74, 8.81], [-7.34, -4.92, 8.81], [-7.35, -2.56, 9.76], [-8.82, -5.61, 10.73], [-8.81, -8.07, 11.05], [-7.35, -2.68, 12.23], [-8.82, -4.56, 13.01], [-7.35, -0.32, 13.01], [-7.35, -6.45, 13.92], [-8.81, -0.99, 14.96], [-8.69, -3.46, 15.27], [-7.3, -6.49, 16.44], [-8.85, -8.34, 17.14], [-7.41, -4.17, 17.42], [-7.49, -1.74, 18.37], [-8.95, -7.24, 19.33], [-5.88, -3.14, 7.39], [-4.41, -7.28, 8.13], [-5.88, -0.74, 8.81], [-4.41, -4.92, 8.81], [-4.41, -2.56, 9.76], [-5.88, -5.61, 10.73], [-5.88, -8.07, 11.05], [-4.41, -2.68, 12.23], [-5.88, -4.56, 13.01], [-4.41, -0.32, 13.01], [-4.42, -6.45, 13.87], [-5.9, -1.03, 14.96], [-5.96, -3.51, 15.32], [-4.48, -6.52, 16.35], [-2.94, -0.01, 17.31], [-4.38, -4.16, 17.17], [-4.55, -1.83, 17.9], [-5.69, -4.96, 19.09], [-2.94, -3.14, 7.39], [-10.28, -7.28, 8.13], [-2.94, -0.74, 8.81], [-10.28, -4.92, 8.81], [-1.47, -2.56, 9.76], [-2.94, -5.61, 10.73], [-2.94, -8.07, 11.05], [-1.47, -2.68, 12.23], [-2.94, -4.56, 13.01], [-1.47, -0.32, 13.01], [-10.29, -6.45, 13.82], [-2.94, -0.97, 14.99], [-2.97, -3.46, 15.23], [-10.27, -6.47, 16.27], [-2.94, -8.3, 17.14], [-1.45, -4.13, 17.05], [-1.37, -1.82, 17.92], [-2.73, -4.76, 19.11], [-8.36, -7.08, 31.01], [-6.2, -7.05, 29.98], [-7.59, -5.0, 29.98], [-6.89, -2.85, 29.25], [-6.89, -6.02, 28.01], [-4.68, -6.03, 27.1], [-6.16, -3.89, 27.1], [-8.36, -3.9, 26.11], [-8.36, -7.08, 25.05], [-6.14, -7.08, 24.15], [-7.62, -4.96, 23.99], [-6.93, -2.77, 23.08], [-6.77, -6.18, 22.04], [-7.76, -8.23, 21.13], [-8.92, -5.94, 21.23], [-8.28, -4.07, 19.94], [-5.42, -4.97, 31.01], [-3.26, -4.93, 29.98], [-4.65, -2.88, 29.98], [-3.96, -0.73, 29.25], [-3.95, -3.9, 28.01], [-1.75, -3.91, 27.1], [-3.22, -1.77, 27.1], [-5.42, -1.78, 26.11], [-5.42, -4.96, 25.05], [-3.21, -4.96, 24.09], [-4.68, -2.84, 24.05], [-3.97, -0.69, 23.17], [-3.84, -3.96, 21.96], [-4.73, -6.18, 20.8], [-6.11, -3.99, 21.22], [-5.23, -1.92, 20.27], [-2.48, -2.85, 31.01], [-9.14, -2.81, 29.98], [-1.71, -0.76, 29.98], [-3.96, -7.08, 29.25], [-1.01, -1.78, 28.01], [-7.62, -1.79, 27.1], [-3.22, -8.13, 27.1], [-5.42, -8.14, 26.11], [-2.48, -2.84, 25.05], [-9.09, -2.85, 24.13], [-1.69, -0.7, 23.92], [-4.01, -6.98, 23.03], [-0.85, -1.99, 21.99], [-1.71, -3.9, 21.0], [-3.06, -1.69, 21.28], [-5.67, -8.17, 19.91], [-8.36, -0.73, 31.01], [-6.2, -0.69, 29.98], [-10.52, -7.12, 29.98], [-9.83, -4.96, 29.25], [-9.83, -8.14, 28.01], [-7.62, -8.14, 27.1], [-9.1, -6.01, 27.1], [-2.48, -6.02, 26.11], [-8.36, -0.72, 25.05], [-6.17, -0.72, 24.07], [-10.59, -7.08, 24.08], [-9.86, -4.93, 23.08], [-9.98, -8.14, 22.02], [-7.53, -1.82, 20.89], [-3.45, -8.34, 21.2], [-2.7, -7.19, 19.35]], "relaxed_positions_A": [[-8.81, -3.14, 7.39], [-7.35, -7.28, 8.13], [-8.82, -0.74, 8.81], [-7.34, -4.92, 8.81], [-7.35, -2.56, 9.76], [-8.82, -5.61, 10.73], [-8.81, -8.07, 11.05], [-7.35, -2.68, 12.23], [-8.82, -4.56, 13.01], [-7.35, -0.32, 13.01], [-7.33, -6.44, 13.91], [-8.8, -0.98, 14.96], [-8.73, -3.47, 15.28], [-7.32, -6.51, 16.42], [-8.85, -8.35, 17.13], [-7.41, -4.18, 17.38], [-7.42, -1.77, 18.32], [-8.91, -7.23, 19.31], [-5.88, -3.14, 7.39], [-4.41, -7.28, 8.13], [-5.88, -0.74, 8.81], [-4.41, -4.92, 8.81], [-4.41, -2.56, 9.76], [-5.88, -5.61, 10.73], [-5.88, -8.07, 11.05], [-4.41, -2.68, 12.23], [-5.88, -4.56, 13.01], [-4.41, -0.32, 13.01], [-4.41, -6.45, 13.88], [-5.9, -1.03, 14.94], [-5.95, -3.53, 15.33], [-4.46, -6.55, 16.35], [-2.94, -0.02, 17.3], [-4.38, -4.19, 17.18], [-4.54, -1.86, 17.88], [-5.75, -5.02, 19.07], [-2.94, -3.14, 7.39], [-10.28, -7.28, 8.13], [-2.94, -0.74, 8.81], [-10.28, -4.92, 8.81], [-1.47, -2.56, 9.76], [-2.94, -5.61, 10.73], [-2.94, -8.07, 11.05], [-1.47, -2.68, 12.23], [-2.94, -4.56, 13.01], [-1.47, -0.32, 13.01], [-10.28, -6.45, 13.82], [-2.94, -0.99, 14.97], [-2.94, -3.49, 15.25], [-10.28, -6.49, 16.26], [-2.92, -8.35, 17.17], [-1.45, -4.17, 17.1], [-1.38, -1.85, 17.84], [-2.78, -4.78, 19.13], [-8.37, -7.05, 31.02], [-6.21, -7.01, 29.98], [-7.59, -4.97, 29.98], [-6.9, -2.81, 29.26], [-6.9, -5.98, 28.02], [-4.69, -5.99, 27.1], [-6.17, -3.86, 27.1], [-8.37, -3.87, 26.11], [-8.37, -7.04, 25.06], [-6.14, -7.04, 24.18], [-7.64, -4.93, 24.02], [-6.94, -2.74, 23.09], [-6.8, -6.12, 22.07], [-7.76, -8.2, 21.14], [-8.95, -5.91, 21.19], [-8.27, -4.03, 19.94], [-5.43, -4.93, 31.02], [-3.27, -4.9, 29.98], [-4.65, -2.85, 29.98], [-3.96, -0.69, 29.26], [-3.96, -3.87, 28.02], [-1.75, -3.87, 27.1], [-3.23, -1.74, 27.1], [-5.43, -1.75, 26.11], [-5.43, -4.93, 25.06], [-3.21, -4.9, 24.06], [-4.7, -2.8, 24.06], [-3.98, -0.65, 23.18], [-3.87, -3.84, 21.94], [-4.74, -6.12, 20.83], [-6.1, -3.96, 21.21], [-5.25, -1.88, 20.26], [-2.49, -2.81, 31.02], [-9.15, -2.78, 29.98], [-1.72, -0.73, 29.98], [-3.96, -7.05, 29.26], [-1.02, -1.75, 28.02], [-7.63, -1.76, 27.1], [-3.23, -8.09, 27.1], [-5.43, -8.1, 26.11], [-2.49, -2.81, 25.06], [-9.09, -2.82, 24.13], [-1.7, -0.66, 23.89], [-4.02, -6.94, 23.04], [-0.85, -1.99, 21.98], [-1.77, -3.89, 21.03], [-3.03, -1.57, 21.27], [-5.7, -8.06, 19.89], [-8.37, -0.7, 31.02], [-6.21, -0.66, 29.98], [-10.53, -7.08, 29.98], [-9.84, -4.93, 29.26], [-9.84, -8.1, 28.02], [-7.63, -8.11, 27.1], [-9.11, -5.98, 27.1], [-2.49, -5.99, 26.11], [-8.37, -0.69, 25.06], [-6.18, -0.69, 24.07], [-10.62, -7.06, 24.1], [-9.86, -4.94, 23.08], [-10.01, -8.1, 22.02], [-7.53, -1.81, 20.88], [-3.53, -8.33, 21.2], [-2.68, -7.2, 19.38]], "largest_force_eV_per_A": 0.023}, "notes_on_the_results": {"warnings": ["The joined cell has rearranged, moving an atom of Ge in PtGe₂ by 2.3 Å and an atom of As in NiAs by 1.4 Å, and another search could end elsewhere.", "The crystals have begun to react or mix, and the values include that. These atoms have lost at least half of their shortest bonds to their own crystal, and are bonded to the other: 1 Ge of PtGe₂ (from Pt to Ni) and 1 As of NiAs (from Ni to Ge).", "Alone, the slab of PtGe₂ has rearranged, moving an atom of Ge by 1.2 Å. Its bare levels are that slab's, and the work is measured against it."]}, "run_times": ["structure search with the learned potential PET-MAD and D3 (118 atoms): 284 s on 16 vCPUs (AMD EPYC).", "r²SCAN+rVV10 relaxation of a slab in our DFT code, 3 runs (54 to 118 atoms): 56 to 317 s each on 16 vCPUs (AMD EPYC).", "r²SCAN+rVV10 single point of a slab in our DFT code, 3 runs (54 to 118 atoms): 75 to 298 s each on 16 vCPUs (AMD EPYC, Intel Xeon)."]}